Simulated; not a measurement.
{"formula": "Na3TcF8", "space_group": "Pm-3m", "property": "band gap", "method": {"name": "HSE06, without phonons or spin–orbit coupling", "program": "dft", "known_error": "In our one test on a magnet of a 4d or 5d metal HSE06's gap was about 2 eV wider than the measured one, and in 44 magnetic insulators of 3d metals it missed by 0.7 eV on average."}, "notes": ["Whether the gap is direct is judged in the zone of the magnetic cell, which is twice as large as the crystal's primitive cell and folds its bands.", "Excitations within a partly filled d shell can absorb light far below this gap.", "The remaining notes are on the crystal's structure and ground state.", "r²SCAN can choose the wrong magnetic order, or give one to a crystal that really has none."], "values": {"band_gap_eV": 4.24, "gap_type": "direct", "least_direct_gap_eV": 4.24}, "structure": {"cell": {"a": 5.207}, "sites": [["Na", "3c", 0, 0.5, 0.5], ["Tc", "1a", 0, 0, 0], ["F", "8g", 0.2225, 0.2225, 0.2225]], "relaxed_in": "r²SCAN", "starting_structure": "a calculated one from the Alexandria database"}, "ground_state": {"method": "r²SCAN", "program": "dft", "energy_above_hull_meV_per_atom": 19, "band_gap_eV": 2.59, "magnetic_order": "antiferromagnetic"}, "run_times": {"this_property": ["HSE06 single point with band energies (24 atoms, 3×3×3 k-mesh, bands at 3 k-points, spin-polarised): 52 s on 16 vCPUs (Intel Xeon)."]}}